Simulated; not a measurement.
{"formula": "W3Te2Se4", "space_group": "P-6m2", "property": "a calculation that gave no result", "of": {"calculation": "the study of a defect in HSE06", "settings": {"put": "Re", "on": "W"}}, "method": {"name": "the study of a defect in HSE06, for the crystal as relaxed in r²SCAN+rVV10", "program": "VASP 6.6.1"}, "notes": ["The remaining notes are on the crystal's structure and ground state.", "Without spin–orbit coupling, a narrow gap in r²SCAN+rVV10 of a compound of Sb, Te, Hg or Tl can be too wide as well as too narrow.", "With spin–orbit coupling a gap in r²SCAN+rVV10 is usually too narrow, so it needn't be nearer the real one than the gap without."], "structure": {"cell": {"a": 3.373, "c": 20.91}, "sites": [["W", "1a", 0, 0, 0], ["W", "2h", "1/3", "2/3", 0.3295], ["Te", "2h", "1/3", "2/3", 0.0893], ["Se", "2g", 0, 0, 0.251], ["Se", "2g", 0, 0, 0.4079]], "relaxed_in": "r²SCAN+rVV10", "starting_structure": "a calculated one from the Alexandria database"}, "ground_state": {"method": "r²SCAN+rVV10", "program": "our DFT code", "energy_above_hull_meV_per_atom": 50, "magnetic_order": "none"}, "notes_on_the_results": {"notes": ["Not enough of the hybrid's runs finished soundly to give an energy."]}, "run_times": {"this_calculation": ["Our DFT code, r²SCAN single point, 2 runs (9 atoms): 12 s (98 k-points) and 16 s (242 k-points) on 4 vCPUs (AMD EPYC).", "Our DFT code, r²SCAN single point with band energies, 2 runs (9 atoms, 98 k-points): 12 s (bands at 6 k-points) and 16 s (bands at 39 k-points) on 4 vCPUs (AMD EPYC).", "Our DFT code, HSE06 single point with band energies (9 atoms, 128 k-points, bands at 3 k-points): 1.8 min on 16 vCPUs (AMD EPYC).", "Our DFT code, r²SCAN single point with band energies (9 atoms, 162 k-points, bands at 4 k-points): 12 s on 4 vCPUs (AMD EPYC).", "Our DFT code, r²SCAN DFPT Γ-point phonons, permittivity and Born charges with their ground state (9 atoms, 242 k-points, further k-points of its own for the field's response): 75 s on 16 vCPUs (AMD EPYC).", "pydefect, finite-size charge corrections, 24 runs: 2 to 9 s each on 4 vCPUs, summing to 85 s."]}}